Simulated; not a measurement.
{"material": "amorphous Zr₀.₆Pr₀.₄O₁.₈ on monolayer WSe₂", "family": "amorphous insulators on monolayer channels", "design": {"channel": "WSe2", "host": "Zr", "guest": "Pr", "share": 0.4, "nitrogen": 0}, "what": "one periodic stack of amorphous Zr₀.₆Pr₀.₄O₁.₈ and monolayer WSe₂, with two interfaces", "formula": "Pr16W12Zr24H8O76Se24", "method": "A stack is periodic, with one perfect trigonal prismatic sheet of 12 formula units between the two faces of a film of the insulator. The film was melted and quenched alone by the learned potential PET-MAD, with every mass set to 25 u, and four hydrogens on each face, which extra anions balance (two H₂O in an oxide). Restraints kept it within 21 Å, the anions apart, and each hydrogen on an anion near its face. That potential, with D3's dispersion, laid the sheet on the film and set the stack's height. Then r²SCAN+rVV10 relaxed its atoms for up to about eight steps at Γ, and r²SCAN at one other k-point lined up the sheet and the film's middle by the potentials at their atoms. The insulator's edges are medians over 6 cells of the glass alone, which PET-MAD quenched and r²SCAN relaxed. They are from PBE0 with 1/ε∞ of exact exchange, in one snapshot of PET-MAD's zero-point and 300 K vibrations. The sheet is cut from the 2H crystal, as r²SCAN+rVV10 relaxes that. Its edges are the free sheet's in HSE06, each moved as spin–orbit coupling moves r²SCAN's. The code is our DFT code, but for the crystal, the spin–orbit shifts and the glass's ε∞, which are VASP's.", "check_against_measurements": {"summary": "This method failed its check, against 20 barriers for holes by photoemission on MoS₂ and WS₂ of one or more layers. A change of insulator was 1.31 eV off (root mean square), where 0.5 was allowed and predicting no change gives 1.28. The values were 1.0 eV off, and the worst, one each of TiO₂ and ZnO, 2.5 eV. Three changes of channel on silica were 0.95 eV off, against 0.57. Six conduction edges by internal photoemission were from 0.4 eV too low to 1.4 eV too high. These figures are from before hydrogen was tethered to the anions in the melt. The channel's gap, which the barrier for electrons subtracts, is unchecked, as are the density, the permittivity and the bonds.", "properties": {}}, "known_limit": "Where our DFT code holds a lanthanide's 4f shell in the core, it uses pslibrary's PAW files with an added f projector. That projector was set by agreement with VASP, so a repeat in VASP isn't wholly independent.", "caveats": ["The barriers rest on the dipoles of the film's faces, which the potential and the assumed amount of hydrogen set, and the standard errors leave that out. The potential feels no long-range field, and nothing keeps a film unpolarised. So a stack's barriers are for the film's middle, between faces whose own can differ by 2 eV. An insulator that is grown on a sheet may meet it quite differently, and its screening of the sheet's gap isn't included.", "A stack has a gap if r²SCAN gives it over 0.3 eV at its one k-point. The others are averaged in, and the mean is unsound if they are the majority.", "The learned potential treated Pr as La. DFT has Pr with its 4f shell in the core, so the edges leave out any 4f levels.", "By our own rule, a cell is partly crystallised if its cations' strongest Bragg peak is over half a perfect crystal's. Glassy ones have 0.15 to 0.4 of it, and some lie between.", "The hybrid's gaps of these glasses can miss those of real films by about 2 eV either way. Silica's is 9.9 eV against a measured 8.9 (Afanas'ev and Stesmans, 2000).", "The quick quench leaves defects in some films, such as molecules of water, or silicon with under four anions."], "this_stack": {"electron_barrier_ev": 1.928, "hole_barrier_ev": 1.926, "r2scan_gap_at_one_k_point_ev": 2.183}, "mean_of_all_stacks": {"electron_barrier_ev": 2.228, "hole_barrier_ev": 1.626, "percent_with_a_gap": 100.0}, "partly_crystallised": false, "strongest_bragg_peak_of_the_cations": 0.267, "closest_pair_across_without_hydrogen": {"atoms": "Se–O", "angstrom": 2.96}, "hydrogens_on_no_anion": 0, "oxygens_with_two_or_more_hydrogens": 1, "quench_ps": 14.4, "structure_from_learned_potential": {"lattice_angstrom": [[11.424, 0.0, 0.0], [-5.712, 9.894, 0.0], [0.0, 0.0, 25.254]], "sites_fractional": [["W", 0.1513, 0.6473, 0.0484], ["Se", 0.8167, 0.3121, 0.9828], ["Se", 0.8176, 0.3143, 0.1143], ["W", 0.3188, 0.9793, 0.0494], ["Se", 0.9849, 0.6475, 0.9826], ["Se", 0.9837, 0.6457, 0.1142], ["W", 0.1488, 0.1451, 0.0498], ["Se", 0.8178, 0.8134, 0.9824], ["Se", 0.8164, 0.812, 0.1145], ["W", 0.3165, 0.4801, 0.0487], ["Se", 0.9836, 0.1459, 0.9831], ["Se", 0.9825, 0.1467, 0.1146], ["W", 0.4839, 0.8149, 0.0485], ["Se", 0.1509, 0.4802, 0.9823], ["Se", 0.1508, 0.4804, 0.1145], ["W", 0.4844, 0.3122, 0.0491], ["Se", 0.1524, 0.9798, 0.9847], ["Se", 0.1505, 0.9789, 0.1152], ["W", 0.6512, 0.6466, 0.048], ["Se", 0.3146, 0.3094, 0.9851], ["Se", 0.3171, 0.3134, 0.1146], ["W", 0.8169, 0.9793, 0.0488], ["Se", 0.484, 0.6478, 0.9832], ["Se", 0.4849, 0.648, 0.1131], ["W", 0.6508, 0.146, 0.0489], ["Se", 0.3179, 0.814, 0.9825], ["Se", 0.3174, 0.8125, 0.115], ["W", 0.8176, 0.4802, 0.048], ["Se", 0.4846, 0.1456, 0.9832], ["Se", 0.4849, 0.1469, 0.1151], ["W", 0.9837, 0.8124, 0.0489], ["Se", 0.6492, 0.4783, 0.9825], ["Se", 0.6511, 0.4803, 0.1141], ["W", 0.9841, 0.3137, 0.0485], ["Se", 0.6515, 0.9801, 0.9828], ["Se", 0.6508, 0.9799, 0.1148], ["Zr", 0.2326, 0.809, 0.447], ["Pr", 0.8446, 0.8013, 0.8205], ["O", 0.7041, 0.5644, 0.8369], ["O", 0.7897, 0.5461, 0.5801], ["Pr", 0.2877, 0.3045, 0.5888], ["O", 0.2299, 0.9032, 0.378], ["Zr", 0.7704, 0.9683, 0.7243], ["Pr", 0.1081, 0.0251, 0.6833], ["O", 0.9234, 0.4753, 0.8677], ["O", 0.2645, 0.245, 0.2924], ["O", 0.3963, 0.2258, 0.5075], ["O", 0.0672, 0.9933, 0.3325], ["Zr", 0.3381, 0.5928, 0.4016], ["Pr", 0.7981, 0.195, 0.8506], ["O", 0.8713, 0.0227, 0.538], ["Zr", 0.6735, 0.8768, 0.3896], ["O", 0.8993, 0.3707, 0.7712], ["O", 0.5455, 0.6688, 0.4159], ["Zr", 0.9125, 0.126, 0.614], ["O", 0.9012, 0.4757, 0.5006], ["O", 0.5976, 0.2498, 0.6072], ["O", 0.0568, 0.2758, 0.8425], ["O", 0.7623, 0.1204, 0.6625], ["O", 0.5248, 0.7275, 0.5387], ["Zr", 0.1839, 0.7844, 0.5989], ["O", 0.7099, 0.4078, 0.4045], ["Zr", 0.8216, 0.4897, 0.8074], ["O", 0.6517, 0.2397, 0.5037], ["O", 0.5024, 0.4874, 0.5644], ["O", 0.0522, 0.5875, 0.5897], ["O", 0.0923, 0.7978, 0.6735], ["O", 0.094, 0.0887, 0.5959], ["Zr", 0.1622, 0.7938, 0.7536], ["Zr", 0.2694, 0.0928, 0.3302], ["O", 0.355, 0.6328, 0.8467], ["O", 0.5831, 0.8451, 0.6865], ["Zr", 0.5181, 0.379, 0.8433], ["O", 0.5563, 0.9996, 0.5668], ["Zr", 0.7881, 0.3655, 0.5751], ["Pr", 0.1593, 0.1568, 0.8178], ["Pr", 0.8337, 0.6045, 0.6699], ["O", 0.7479, 0.6504, 0.4756], ["O", 0.6407, 0.9347, 0.4619], ["O", 0.5488, 0.1791, 0.7197], ["O", 0.0633, 0.2579, 0.6579], ["Pr", 0.4893, 0.644, 0.6295], ["O", 0.3187, 0.998, 0.6019], ["O", 0.3408, 0.5924, 0.3244], ["Zr", 0.031, 0.0087, 0.5224], ["O", 0.9817, 0.3807, 0.3209], ["O", 0.0221, 0.9698, 0.8718], ["O", 0.8724, 0.9559, 0.6588], ["O", 0.9526, 0.0022, 0.7624], ["O", 0.2053, 0.8032, 0.8362], ["O", 0.8388, 0.0578, 0.3939], ["O", 0.1683, 0.6165, 0.7532], ["O", 0.6474, 0.3012, 0.8303], ["O", 0.1507, 0.2146, 0.5012], ["O", 0.3298, 0.2313, 0.6689], ["O", 0.3726, 0.8836, 0.7457], ["O", 0.3638, 0.1901, 0.8585], ["Pr", 0.8148, 0.1553, 0.4764], ["O", 0.6819, 0.8123, 0.7773], ["O", 0.2607, 0.3771, 0.3826], ["O", 0.2007, 0.9926, 0.7626], ["O", 0.3905, 0.0402, 0.2958], ["O", 0.2643, 0.7453, 0.5228], ["O", 0.7359, 0.1039, 0.7638], ["O", 0.4321, 0.4709, 0.8834], ["O", 0.0328, 0.1996, 0.2497], ["O", 0.722, 0.4328, 0.7312], ["Zr", 0.3053, 0.3043, 0.4493], ["O", 0.7897, 0.7928, 0.3756], ["O", 0.401, 0.8075, 0.4132], ["Zr", 0.5466, 0.5854, 0.4989], ["Zr", 0.4846, 0.8672, 0.5106], ["Zr", 0.3809, 0.4488, 0.2991], ["O", 0.5581, 0.4992, 0.3284], ["Pr", 0.4443, 0.0543, 0.8151], ["Pr", 0.1207, 0.4993, 0.8366], ["Zr", 0.453, 0.9617, 0.3521], ["O", 0.0335, 0.8294, 0.5499], ["O", 0.9892, 0.32, 0.4306], ["Pr", 0.1247, 0.4866, 0.5193], ["Pr", 0.1338, 0.4919, 0.6684], ["O", 0.2509, 0.4842, 0.592], ["Zr", 0.6843, 0.5764, 0.3876], ["O", 0.0261, 0.9608, 0.4461], ["O", 0.1738, 0.6019, 0.4304], ["O", 0.86, 0.405, 0.6538], ["O", 0.407, 0.4914, 0.2238], ["O", 0.3168, 0.7568, 0.6371], ["Zr", 0.55, 0.2548, 0.4384], ["Zr", 0.8995, 0.6485, 0.515], ["O", 0.349, 0.5514, 0.6994], ["Pr", 0.0244, 0.2121, 0.3531], ["Zr", 0.9882, 0.8398, 0.3844], ["Pr", 0.9436, 0.4875, 0.3954], ["Pr", 0.4927, 0.9835, 0.6625], ["Pr", 0.4366, 0.7151, 0.7622], ["O", 0.5924, 0.0351, 0.8617], ["O", 0.8796, 0.6395, 0.3594], ["Zr", 0.4644, 0.1223, 0.5506], ["O", 0.9414, 0.6855, 0.7718], ["O", 0.4374, 0.3638, 0.7729], ["O", 0.5993, 0.5242, 0.6698], ["O", 0.5709, 0.1209, 0.3933], ["O", 0.3921, 0.9862, 0.484], ["Zr", 0.5086, 0.3412, 0.704], ["Zr", 0.7597, 0.2674, 0.7151], ["O", 0.9055, 0.275, 0.563], ["O", 0.3345, 0.4927, 0.4767], ["O", 0.5832, 0.9084, 0.3289], ["O", 0.5179, 0.4288, 0.4437], ["O", 0.0274, 0.7226, 0.4463], ["O", 0.3554, 0.1891, 0.3988], ["H", 0.438, 0.5678, 0.2006], ["H", 0.1207, 0.2039, 0.2491], ["H", 0.9921, 0.399, 0.2836], ["H", 0.9941, 0.1735, 0.2147], ["H", 0.052, 0.9704, 0.9077], ["H", 0.3671, 0.4251, 0.9111], ["H", 0.3976, 0.5867, 0.8646], ["H", 0.1527, 0.8199, 0.8616]]}, "structure_after_r2scan": {"lattice_angstrom": [[11.424, 0.0, 0.0], [-5.712, 9.894, 0.0], [0.0, 0.0, 25.254]], "sites_fractional": [["W", 0.1238, 0.6163, 0.048], ["Se", 0.7902, 0.2814, 0.9816], ["Se", 0.791, 0.2832, 0.1138], ["W", 0.2928, 0.9496, 0.0492], ["Se", 0.9576, 0.6171, 0.9816], ["Se", 0.9567, 0.6146, 0.1144], ["W", 0.1228, 0.1155, 0.0495], ["Se", 0.7909, 0.7828, 0.9819], ["Se", 0.7893, 0.7814, 0.1144], ["W", 0.2908, 0.4496, 0.0483], ["Se", 0.9565, 0.1151, 0.9824], ["Se", 0.9556, 0.1161, 0.1146], ["W", 0.4579, 0.7844, 0.0483], ["Se", 0.1249, 0.4501, 0.9816], ["Se", 0.1243, 0.4498, 0.1142], ["W", 0.4573, 0.2815, 0.0484], ["Se", 0.1257, 0.949, 0.9847], ["Se", 0.1241, 0.9485, 0.1152], ["W", 0.624, 0.6155, 0.0476], ["Se", 0.288, 0.2792, 0.9837], ["Se", 0.2912, 0.2833, 0.115], ["W", 0.7893, 0.9486, 0.0485], ["Se", 0.4576, 0.6185, 0.9824], ["Se", 0.4585, 0.6175, 0.1133], ["W", 0.624, 0.115, 0.0482], ["Se", 0.2912, 0.7836, 0.9819], ["Se", 0.2904, 0.7817, 0.1148], ["W", 0.7909, 0.4496, 0.0475], ["Se", 0.4578, 0.1149, 0.982], ["Se", 0.4589, 0.1165, 0.115], ["W", 0.9565, 0.7814, 0.0489], ["Se", 0.6231, 0.4477, 0.9816], ["Se", 0.6243, 0.4493, 0.114], ["W", 0.9579, 0.2832, 0.0479], ["Se", 0.6239, 0.949, 0.9816], ["Se", 0.6238, 0.9495, 0.1149], ["Zr", 0.2382, 0.8257, 0.4494], ["Pr", 0.8464, 0.7982, 0.817], ["O", 0.7136, 0.5643, 0.8384], ["O", 0.8023, 0.5616, 0.581], ["Pr", 0.2869, 0.3161, 0.5893], ["O", 0.249, 0.9194, 0.3788], ["Zr", 0.7787, 0.9727, 0.722], ["Pr", 0.116, 0.0305, 0.6794], ["O", 0.9356, 0.4702, 0.8662], ["O", 0.2621, 0.2543, 0.2976], ["O", 0.3985, 0.2363, 0.5103], ["O", 0.0757, 0.9916, 0.3278], ["Zr", 0.347, 0.6112, 0.4037], ["Pr", 0.8141, 0.205, 0.8478], ["O", 0.8829, 0.0391, 0.5338], ["Zr", 0.6833, 0.8923, 0.3922], ["O", 0.9121, 0.3765, 0.7692], ["O", 0.5544, 0.6823, 0.4168], ["Zr", 0.9205, 0.1335, 0.611], ["O", 0.9096, 0.4904, 0.5], ["O", 0.6076, 0.2661, 0.6108], ["O", 0.062, 0.2694, 0.8376], ["O", 0.7705, 0.1268, 0.6609], ["O", 0.5343, 0.7431, 0.5414], ["Zr", 0.1933, 0.794, 0.5982], ["O", 0.7163, 0.422, 0.4076], ["Zr", 0.8318, 0.4927, 0.8077], ["O", 0.6592, 0.2566, 0.5072], ["O", 0.5083, 0.4965, 0.5643], ["O", 0.059, 0.5966, 0.5896], ["O", 0.0929, 0.8049, 0.6723], ["O", 0.1023, 0.0944, 0.5922], ["Zr", 0.1745, 0.8053, 0.752], ["Zr", 0.2772, 0.1033, 0.3324], ["O", 0.3589, 0.617, 0.8417], ["O", 0.5922, 0.849, 0.6838], ["Zr", 0.5253, 0.3771, 0.8413], ["O", 0.5651, 0.0154, 0.5668], ["Zr", 0.7978, 0.3799, 0.5754], ["Pr", 0.1647, 0.1441, 0.8165], ["Pr", 0.8471, 0.6099, 0.6722], ["O", 0.7555, 0.6653, 0.4775], ["O", 0.6502, 0.9464, 0.4643], ["O", 0.558, 0.1826, 0.7193], ["O", 0.0759, 0.2699, 0.6515], ["Pr", 0.4954, 0.648, 0.6301], ["O", 0.3287, 0.0063, 0.6053], ["O", 0.3512, 0.6058, 0.3265], ["Zr", 0.0444, 0.0261, 0.5185], ["O", 0.9841, 0.3968, 0.3245], ["O", 0.0194, 0.9621, 0.8699], ["O", 0.8825, 0.9657, 0.6558], ["O", 0.9603, 0.0005, 0.7586], ["O", 0.2289, 0.825, 0.8336], ["O", 0.8497, 0.072, 0.3957], ["O", 0.1734, 0.6246, 0.7495], ["O", 0.6596, 0.3029, 0.8294], ["O", 0.159, 0.2387, 0.5031], ["O", 0.3383, 0.2405, 0.6667], ["O", 0.3838, 0.8907, 0.7442], ["O", 0.3746, 0.1867, 0.8562], ["Pr", 0.8162, 0.1701, 0.477], ["O", 0.6852, 0.8163, 0.7748], ["O", 0.2662, 0.3914, 0.3844], ["O", 0.2109, 0.0015, 0.7583], ["O", 0.4115, 0.0668, 0.2996], ["O", 0.2713, 0.7557, 0.5234], ["O", 0.7445, 0.1082, 0.7625], ["O", 0.438, 0.4594, 0.8869], ["O", 0.0347, 0.2132, 0.255], ["O", 0.7309, 0.4363, 0.7324], ["Zr", 0.3134, 0.3191, 0.4511], ["O", 0.7988, 0.807, 0.3794], ["O", 0.4115, 0.8244, 0.4188], ["Zr", 0.5549, 0.6014, 0.5007], ["Zr", 0.4907, 0.8791, 0.5113], ["Zr", 0.3848, 0.4578, 0.3029], ["O", 0.5663, 0.5116, 0.329], ["Pr", 0.4638, 0.0596, 0.8134], ["Pr", 0.1262, 0.4908, 0.8269], ["Zr", 0.4654, 0.9812, 0.3563], ["O", 0.0502, 0.8455, 0.5454], ["O", 0.9986, 0.3378, 0.4335], ["Pr", 0.1294, 0.494, 0.5174], ["Pr", 0.1414, 0.5038, 0.6647], ["O", 0.2618, 0.5019, 0.5903], ["Zr", 0.6907, 0.5888, 0.3888], ["O", 0.0638, 0.992, 0.442], ["O", 0.1808, 0.6193, 0.4304], ["O", 0.873, 0.4145, 0.654], ["O", 0.3911, 0.4896, 0.2257], ["O", 0.3211, 0.7632, 0.6382], ["Zr", 0.5569, 0.2688, 0.4415], ["Zr", 0.9082, 0.6626, 0.5156], ["O", 0.3523, 0.5519, 0.6997], ["Pr", 0.0346, 0.2361, 0.3559], ["Zr", 0.9932, 0.8514, 0.3833], ["Pr", 0.9507, 0.5055, 0.3986], ["Pr", 0.5037, 0.9899, 0.6618], ["Pr", 0.4423, 0.721, 0.7597], ["O", 0.6082, 0.037, 0.8642], ["O", 0.8833, 0.6509, 0.3583], ["Zr", 0.471, 0.1369, 0.5543], ["O", 0.951, 0.6896, 0.7716], ["O", 0.4481, 0.3638, 0.771], ["O", 0.6126, 0.5371, 0.6711], ["O", 0.5881, 0.1358, 0.3997], ["O", 0.3971, 0.0013, 0.4872], ["Zr", 0.5188, 0.3469, 0.7007], ["Zr", 0.7684, 0.2723, 0.714], ["O", 0.9133, 0.288, 0.5612], ["O", 0.3426, 0.5106, 0.4769], ["O", 0.5887, 0.9202, 0.332], ["O", 0.5238, 0.4424, 0.4461], ["O", 0.0315, 0.7352, 0.4446], ["O", 0.3657, 0.2049, 0.4004], ["H", 0.4139, 0.5756, 0.2106], ["H", 0.121, 0.2135, 0.2538], ["H", 0.9829, 0.4113, 0.2871], ["H", 0.9834, 0.1677, 0.2238], ["H", 0.0496, 0.9534, 0.9047], ["H", 0.3567, 0.4017, 0.9064], ["H", 0.4008, 0.5741, 0.8618], ["H", 0.1765, 0.8353, 0.8611]]}, "definitions": "The barrier for holes is the channel's valence edge less the insulator's, and that for electrons is the insulator's conduction edge less the channel's. By our own rule, the glass's valence edge passes over one filled level for every 20 anions, which in oxides usually puts it 0.2 to 0.7 eV under the highest, and with nitrogen can put it further. Its conduction edge passes over up to as many empty levels that are spread over fewer than ten atoms.", "run_times": ["r²SCAN and HSE06 on the channel in our DFT code, 2 runs (3 to 12 atoms): 24 to 45 s each on 16 vCPUs (AMD EPYC, Intel Xeon).", "melt, quench and vibrations of the glass with PET-MAD, 6 runs (98 atoms): 1,494 to 2,670 s each on 4 vCPUs (AMD EPYC).", "r²SCAN relaxation of the glass in our DFT code, 6 runs (98 atoms): 124 to 771 s each on 16 vCPUs (AMD EPYC, Intel Xeon).", "levels of the glass in our DFT code, once with HSE06 and twice with dielectric-dependent PBE0, 6 runs (98 atoms): 216 to 422 s each on 16 vCPUs (AMD EPYC, Intel Xeon).", "melt and quench of the film with PET-MAD, 16 runs (124 atoms): 1,286 to 2,872 s each on 4 vCPUs (AMD EPYC, Intel Xeon).", "relaxation of the sheet on the film with PET-MAD and D3, 16 runs (160 atoms): 384 to 839 s each on 4 vCPUs (AMD EPYC).", "r²SCAN+rVV10 relaxation of the stack in our DFT code, 16 runs (160 atoms): 88 to 340 s each on 16 vCPUs (AMD EPYC, Intel Xeon)."]}